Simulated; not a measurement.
{"material": "amorphous Si₈₉Zr₁₁ oxide", "nominal_atomic_percent": {"O": 66.67, "Si": 29.67, "Zr": 3.67}, "how_its_cells_were_made": "The learned potential PET-MAD-S 1.6 cooled 6 melts of about 100 atoms (starting temperature 4200 to 4500 K) at 92 to 99 K/ps, with its pressure corrected to DFT's, to 45% of their starting temperature, and then to 300 K in a few ps. VASP, in r²SCAN+rVV10 without spin, then relaxed each glass's atoms and volume at 0 K. Springs kept the hot anions from pairing. So fast a quench leaves more disorder than a real glass has, and the composition may really crystallise or unmix.", "cell": "Number 1 of 6. One cell's values scatter about the glass's.", "atoms_in_the_cell": {"O": 68, "Si": 30, "Zr": 4}, "structure": {"method": "A learned potential's quench, last relaxed in r²SCAN+rVV10 by our DFT code.", "cubic_cell_side_angstrom": 11.522, "positions_angstrom": {"O": [[1.49, 3.66, 5.83], [4.81, 11.35, 8.61], [2.97, 4.87, 1.3], [0.57, 3.79, 1.27], [8.36, 8.12, 9.55], [1.54, 6.98, 1.78], [6.16, 5.46, 3.91], [0.08, 1.06, 9.43], [8.23, 5.97, 2.45], [3.72, 2.22, 9.3], [2.65, 10.17, 4.17], [1.22, 5.75, 11.08], [5.16, 9.81, 3.76], [1.68, 1.47, 7.37], [9.42, 1.09, 10.69], [6.29, 4.06, 6.02], [8.32, 2.14, 5.98], [0.45, 1.35, 5.06], [7.01, 8.22, 4.7], [8.04, 1.62, 3.52], [4.31, 11.39, 5.9], [4.14, 9.56, 10.54], [6.06, 1.79, 7.32], [5.49, 9.02, 6.71], [0.43, 10.69, 7.72], [0.26, 10.21, 5.19], [6.01, 7.68, 10.7], [2.17, 8.73, 6.31], [0.97, 8.06, 4.01], [3.65, 3.79, 7.36], [3.82, 2.36, 5.2], [2.47, 2.72, 2.85], [10.31, 10.29, 9.59], [9.65, 0.16, 5.13], [2.39, 11.2, 9.35], [4.99, 3.03, 0.08], [3.9, 7.51, 8.97], [11.15, 11.52, 2.99], [7.41, 9.77, 11.45], [5.88, 5.18, 1.37], [9.7, 10.3, 1.19], [10.83, 2.78, 6.97], [5.52, 6.52, 6.21], [0.71, 8.34, 8.88], [4.09, 0.63, 3.31], [9.37, 0.88, 8.07], [4.16, 0.53, 11.16], [9.72, 2.2, 1.59], [9.99, 8.77, 7.54], [7.65, 0.47, 1.24], [7.25, 3.03, 1.44], [2.09, 5.88, 6.98], [10.46, 7.44, 2.36], [7.04, 11.45, 5.37], [8.24, 3.37, 7.92], [10.23, 5.58, 0.61], [2.46, 2.5, 0.16], [7.7, 10.11, 7.94], [0.58, 9.4, 1.73], [5.01, 3.04, 2.79], [3.8, 5.01, 5.08], [6.07, 7.63, 2.38], [8.44, 7.49, 0.47], [3.53, 7.15, 0.0], [7.57, 9.77, 2.62], [11.07, 3.69, 10.49], [0.34, 0.25, 0.55], [7.73, 7.58, 7.09]], "Si": [[1.55, 9.27, 4.92], [0.47, 7.96, 2.47], [8.09, 10.45, 1.24], [7.52, 8.25, 10.91], [8.19, 1.83, 1.91], [11.17, 0.02, 4.58], [0.73, 2.34, 6.27], [11.21, 10.73, 1.58], [6.42, 8.9, 3.36], [11.15, 9.44, 8.44], [8.22, 0.82, 4.87], [5.4, 5.23, 5.28], [1.21, 0.33, 8.51], [11.5, 4.8, 0.02], [2.77, 4.59, 6.28], [6.43, 7.84, 6.17], [4.09, 10.89, 4.34], [9.36, 2.31, 7.35], [2.18, 3.46, 1.46], [3.93, 11.03, 9.93], [10.06, 0.36, 9.45], [3.86, 2.11, 10.89], [4.43, 7.96, 10.44], [5.73, 3.55, 1.42], [7.04, 2.96, 6.85], [9.36, 6.63, 1.48], [8.44, 8.68, 8.04], [6.6, 6.09, 2.5], [2.37, 6.24, 0.63], [3.85, 2.21, 3.6]], "Zr": [[3.98, 1.86, 7.26], [2.27, 7.58, 7.87], [6.06, 10.86, 7.07], [10.97, 1.98, 0.1]]}}, "density": {"method": "The volume that VASP's r²SCAN+rVV10 gave after the learned potential's quench.", "known_error": "It was 4% from the measured density (root mean square) in 45 oxide glasses and dense films.", "g_per_cm3": 2.49}, "thermal_conductivity": {"method": "Calculated by the harmonic theory of Allen and Feldman, in r²SCAN+rVV10 without spin, by our plane-wave PAW DFT code. That relaxed the cell's atoms again at its volume, to 0.003 eV/Å, and found its force constants by perturbation theory, at 500 eV and Γ. They were interpolated to 4×4×4 wavevectors, with the long-ranged forces of the Born charges. A mode's diffusivity sums its couplings to the others by the heat flux, and we gave that sum's delta function a Gaussian's standard deviation of 1.4 meV, which is four spacings of the lower half of the modes. The modes have Bose–Einstein statistics, and the structure is frozen at every temperature. Anharmonicity, the long free paths of sound waves, any electrons' heat and a film's interfaces are left out.", "known_error": "It usually reads low, and it failed its check on films. For about 55 bulk oxide glasses at room temperature, it gave a median 0.8 of the measured value, and 0.65 to 1.1 for eight in ten. About a quarter of those were measured as diffusivities, which we multiplied by our own heat capacities. For 19 oxide and nitride films the median was 0.8 too, but that range was 0.5 to 1.6, and it predicted the changes between one laboratory's films no better than assuming none. In–Zn and In–Ga–Zn oxides read 0.45 to 0.75, and no oxide of Hf or Zr could be checked. Other temperatures are nearly unchecked, and the cold values can be much lower still, as Si₃N₄'s was at 100 K.", "at_300_k_w_per_m_k": 0.83, "along_x_y_and_z_at_300_k_w_per_m_k": [0.904, 0.857, 0.728], "by_temperature_w_per_m_k": {"100 K": 0.433, "150 K": 0.588, "200 K": 0.694, "250 K": 0.771, "300 K": 0.83, "400 K": 0.912, "500 K": 0.964, "600 K": 0.999}}, "dielectric_response": {"method": "Perturbation theory in r²SCAN+rVV10 by our DFT code, on a shifted 2×2×2 mesh, with the ions' part from the harmonic modes at Γ. One soft mode can dominate that part in a cell.", "known_error": "These weren't themselves checked against measurements. In 356 oxide cells both constants were a median 2% above those of a method in VASP, whose static constant erred by about 25% against measured oxides. That one was 1.6 to 1.8 times too high for five of nine films with much La or Zr, and only 0.4 to 0.6 of the four highest measured constants, those of Nb₂O₅, SrTa₂O₆, LaLuO₃ and a bismuth borate.", "electronic_dielectric_constant": 2.32, "static_dielectric_constant": 4.76, "mean_born_charges_e": {"O": -1.71, "Si": 3.3, "Zr": 4.27}}, "run_times": ["r²SCAN+rVV10 relaxation, perturbation theory with a field and Allen–Feldman sums in our DFT code (102 atoms): 497 s on 16 vCPUs (AMD EPYC)."]}